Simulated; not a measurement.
{"formula": "Ra2CaCu2HgO6", "space_group": "P4/mmm", "property": "magnetic ground state among collinear orders", "method": {"name": "r²SCAN", "program": "dft", "known_error": "On insulators without a U in our tests, it told rightly whether a magnet has a net moment or is an antiferromagnet in 124 of 135, missed measured ordered moments by 0.4 μB on average, and gave an order to 9 of 22 that really have none."}, "notes": ["The moments are spins alone, and a site's is that within a sphere whose radius is about 0.4 of its atom's shortest bond.", "The values with spin–orbit coupling rest on a further run, with no atom moved and the spins started along c. All the others leave it out.", "Nearly all the compounds of Ra from which the hull is built are copies of like elements' compounds, so a missing competing phase is likelier than usual.", "r²SCAN binds monovalent Cu in oxides too weakly against divalent Cu and the metal, by about 0.1 eV for each Cu atom in our test against measurement. So it makes Cu₂O unstable against CuO and Cu, though the real one is stable."], "caution": "Some of these results are doubtful; see the notes after them.", "structure": {"cell": {"a": 3.894, "c": 13.12}, "sites": [["Ra", "2g", 0, 0, 0.2714], ["Ca", "1a", 0, 0, 0], ["Cu", "2h", 0.5, 0.5, 0.1126], ["Hg", "1d", 0.5, 0.5, 0.5], ["O", "2h", 0.5, 0.5, 0.3497], ["O", "4i", 0, 0.5, 0.1179]], "relaxed_in": "r²SCAN", "starting_structure": "a guess, made by putting other elements into another crystal's structure, with its cell estimated from like compounds, by learned potentials and a fit to DFT's volumes"}, "values": {"magnetic_order": "antiferromagnetic", "kind_of_order_is_decided_in_this_method": true, "net_moment_μB_per_formula_unit": 0.0, "site_moments_μB": {"Cu": [0.47, -0.47]}, "with_spin_orbit": {"sizes_of_spin_moments_μB": {"Cu": 0.47}}, "without_it_on_the_same_k_points": {"sizes_of_spin_moments_μB": {"Cu": 0.47}}, "list_of_orders": [{"order": "the ground state's order (spins opposed in all of the Cu–Cu pairs at 2.94 Å, all at 3.89 Å and all at 10.20 Å)", "energy_meV_per_magnetic_atom": -47}, {"order": "spins opposed in all of the Cu–Cu pairs at 2.94 Å, all at 3.89 Å and none at 10.20 Å", "energy_meV_per_magnetic_atom": -47}, {"order": "spins opposed in none of the Cu–Cu pairs at 2.94 Å, all at 3.89 Å and all at 10.20 Å", "energy_meV_per_magnetic_atom": -44}, {"order": "spins opposed in none of the Cu–Cu pairs at 2.94 Å, all at 3.89 Å and none at 10.20 Å", "energy_meV_per_magnetic_atom": -44}, {"order": "parallel spins (0.1 μB on Cu)", "energy_meV_per_magnetic_atom": 0}]}, "ground_state": {"method": "r²SCAN", "program": "dft", "energy_above_hull_meV_per_atom": 1}, "notes_on_the_results": {"notes": ["By their coarse meshes of k-points, the list's energies can be several meV off.", "Spins are opposed in all of the Cu–Cu pairs at 2.96 Å and in all at 3.89 Å. The spins form (112) layers 1.1 to 1.4 Å apart, two up and two down. The pairs that O bridges at over 140° are Cu–O–Cu at 3.89 Å (176°), all opposed.", "This is the lowest state found from 15 collinear starts. The list's distances and energies, per Cu, are from rougher runs with fewer k-points, on the structure relaxed from parallel spins. With the two compared states relaxed and with the full k-points, this state lies 39 meV per Cu below the state without moments. The list leaves out further states, from 0.0 up. In the list, the states at −44 and 0 are metals.", "Without a U, the gap in r²SCAN of a compound with moments on an open d shell can be several times too narrow."]}}